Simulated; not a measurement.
{"material": "K(110) on VSi-ended V₃Si(001) (A15 structure)", "family": "metal films on silicides and a germanide", "design": {"metal": "K(110)", "substrate": "V3Si(001):VSi"}, "interface": "K(110) on VSi-ended V₃Si(001) (A15 structure)", "metal_structure": "bcc", "model": "A clean film on a clean face, at 0 K. It is strained to a common cell with at least six of its atoms to a layer, and never to a smaller one or a multiple of that, even where the two lattices match, so it usually meets the face at many different sites. The work of adhesion is the work to part them, or twice the metal's surface energy if that is less. The contact angle follows from it by the Young–Dupré equation.", "method": "r²SCAN+rVV10 with PAW at 450 eV, in the DFT code. The learned potential PET-MAD searched for the face's reconstruction and the film's placing, and DFT relaxed the lowest that it found, with the ceramic's lower half held and the film's outer layers rigid. There is no dipole correction. Each material's crystal and surface energy, and an insulator's band edges, were calculated once beforehand, and aren't among this design's timed runs.", "check_against_measurements": {"summary": "No measurement of wetting was found for these crystals, so the values are unchecked. On insulating oxides and halides, the same method's changes were 0.73 J/m² off, against 0.84 for predicting none.", "properties": {}}, "warnings": ["This face's ending names its highest atoms, or an ionic crystal's highest cation, which needn't make up its whole outer plane.", "To fit the cell, the film is strained by over 7% in one direction, far more than a thick film would hold. The work to part is that strained film's, while the metal's surface energy, which sets the contact angle and caps the work of adhesion, is the unstrained one."], "caution": "Some of these results are doubtful; see the notes after them.", "work_of_adhesion_J_per_m2": 0.26, "work_to_part_J_per_m2": 1.18, "work_to_part_before_sides_relax_J_per_m2": 1.26, "work_to_part_by_PET_MAD_J_per_m2": 0.88, "given_back_as_sides_relax_J_per_m2": {"film": 0.06, "ceramic": 0.01}, "contact_angle_degrees": 0, "metal_surface_energy_J_per_m2": 0.13, "ceramic_surface_energy_mean_of_both_faces_J_per_m2": 2.97, "first_layer_above_highest_ceramic_atom_angstrom": 2.67, "first_layer_to_nearest_ceramic_atom": {"K–V": {"least_angstrom": 3.56, "mean_angstrom": 3.61, "film_atoms": 7, "film_atoms_near_the_least": 7, "near_means_within_angstrom": 0.35}, "K–Si": {"least_angstrom": 3.19, "mean_angstrom": 3.44, "film_atoms": 7, "film_atoms_near_the_least": 6, "near_means_within_angstrom": 0.35}}, "in_the_top_angstrom_of_a_cell_of_the_bare_face": "1 Si and 3 V", "area_angstrom2": 130.8, "film_principal_strains": [0.0238, -0.0819], "angle_as_laid_between_film_shortest_in_plane_bond_and_face_shortest_repeat_degrees": 0.0, "k_mesh": [5, 1, 1], "crystals": ["V₃Si is indexed in Pm-3n, with a = 4.668 Å, as DFT relaxed it. It started from the Crystallography Open Database's entry 2300555, which PET-MAD relaxed first."], "structure_relaxed_by_PET_MAD": {"cell_angstrom": [[4.668, 0.0, 0.0], [0.0, 28.011, 0.0], [0.0, 0.0, 33.578]], "elements": ["V", "V", "V", "V", "V", "V", "V", "V", "V", "V", "V", "V", "Si", "Si", "Si", "Si", "Si", "Si", "V", "V", "V", "V", "V", "V", "V", "V", "V", "V", "V", "V", "V", "V", "V", "V", "V", "V", "Si", "Si", "Si", "Si", "Si", "Si", "V", "V", "V", "V", "V", "V", "V", "V", "V", "V", "V", "V", "V", "V", "V", "V", "V", "V", "Si", "Si", "Si", "Si", "Si", "Si", "V", "V", "V", "V", "V", "V", "V", "V", "V", "V", "V", "V", "V", "V", "V", "V", "V", "V", "Si", "Si", "Si", "Si", "Si", "Si", "V", "V", "V", "V", "V", "V", "K", "K", "K", "K", "K", "K", "K", "K", "K", "K", "K", "K", "K", "K", "K", "K", "K", "K", "K", "K", "K", "K", "K", "K", "K", "K", "K", "K"], "positions_angstrom": [[2.334, 24.509, 13.47], [2.333, 1.212, 13.497], [2.33, 5.948, 13.52], [2.334, 10.519, 13.483], [2.337, 15.284, 13.508], [2.338, 19.871, 13.46], [2.333, 26.814, 13.487], [2.331, 3.489, 13.467], [2.333, 8.083, 13.486], [2.334, 12.84, 13.467], [2.338, 17.388, 13.512], [2.338, 22.107, 13.517], [4.666, 0.004, 13.629], [4.664, 4.717, 13.527], [4.668, 9.346, 13.558], [4.67, 14.021, 13.559], [4.672, 18.638, 13.559], [4.671, 23.297, 13.526], [4.671, 25.672, 12.566], [4.67, 2.343, 12.565], [4.669, 7.02, 12.522], [4.67, 11.678, 12.555], [4.673, 16.334, 12.519], [4.673, 20.982, 12.541], [1.17, 0.001, 11.27], [1.178, 4.675, 11.247], [1.176, 9.336, 11.249], [1.177, 14.011, 11.249], [1.179, 18.667, 11.251], [1.179, 23.335, 11.245], [3.503, 0.001, 11.269], [3.494, 4.674, 11.244], [3.497, 9.336, 11.248], [3.498, 14.01, 11.25], [3.498, 18.667, 11.25], [3.497, 23.334, 11.244], [2.335, 25.674, 11.248], [2.334, 2.336, 11.245], [2.334, 7.004, 11.224], [2.335, 11.671, 11.25], [2.337, 16.339, 11.222], [2.337, 21.004, 11.237], [0.003, 25.679, 10.134], [0.002, 2.335, 10.134], [0.002, 7.004, 10.122], [0.003, 11.673, 10.133], [0.004, 16.341, 10.123], [0.004, 21.006, 10.127], [2.334, 24.509, 8.934], [2.334, 1.167, 8.934], [2.334, 5.836, 8.934], [2.334, 10.504, 8.934], [2.334, 15.172, 8.934], [2.334, 19.841, 8.934], [2.334, 26.843, 8.934], [2.334, 3.501, 8.934], [2.334, 8.17, 8.934], [2.334, 12.838, 8.934], [2.334, 17.507, 8.934], [2.334, 22.175, 8.934], [0.0, 0.0, 8.934], [0.0, 4.668, 8.934], [0.0, 9.337, 8.934], [0.0, 14.005, 8.934], [0.0, 18.674, 8.934], [0.0, 23.342, 8.934], [4.668, 25.676, 7.685], [4.668, 2.334, 7.685], [4.668, 7.002, 7.685], [4.668, 11.671, 7.685], [4.668, 16.339, 7.685], [4.668, 21.007, 7.685], [1.12, 0.0, 6.643], [1.12, 4.669, 6.643], [1.12, 9.337, 6.643], [1.12, 14.006, 6.643], [1.12, 18.674, 6.643], [1.12, 23.342, 6.643], [3.548, 28.01, 6.643], [3.548, 4.668, 6.643], [3.548, 9.336, 6.643], [3.548, 14.005, 6.643], [3.548, 18.673, 6.643], [3.548, 23.342, 6.643], [2.334, 25.676, 6.595], [2.334, 2.334, 6.595], [2.334, 7.002, 6.595], [2.334, 11.671, 6.595], [2.334, 16.339, 6.595], [2.334, 21.008, 6.595], [0.0, 25.676, 5.5], [0.0, 2.334, 5.5], [0.0, 7.002, 5.5], [0.0, 11.671, 5.5], [0.0, 16.339, 5.5], [0.0, 21.008, 5.5], [9.333, 39.83, 16.211], [4.632, 35.445, 16.292], [4.653, 31.275, 16.366], [6.968, 28.018, 16.87], [4.619, 24.742, 16.362], [4.698, 20.539, 16.285], [4.689, 44.159, 16.236], [4.709, 41.996, 20.579], [7.009, 38.042, 20.203], [6.632, 33.828, 20.276], [3.971, 30.04, 20.663], [5.166, 26.088, 20.655], [7.107, 22.29, 20.267], [2.5, 17.99, 20.198], [7.473, 40.152, 24.329], [4.138, 36.151, 24.329], [5.472, 32.149, 24.329], [6.806, 28.148, 24.329], [3.472, 24.146, 24.329], [4.805, 20.145, 24.329], [6.139, 44.154, 24.329], [4.472, 42.153, 28.078], [5.806, 38.151, 28.078], [7.14, 34.15, 28.078], [3.805, 30.148, 28.078], [5.139, 26.147, 28.078], [6.473, 22.145, 28.078], [3.138, 18.144, 28.078]]}, "structure_relaxed_by_DFT": {"cell_angstrom": [[4.668, 0.0, 0.0], [0.0, 28.011, 0.0], [0.0, 0.0, 33.578]], "elements": ["V", "V", "V", "V", "V", "V", "V", "V", "V", "V", "V", "V", "Si", "Si", "Si", "Si", "Si", "Si", "V", "V", "V", "V", "V", "V", "V", "V", "V", "V", "V", "V", "V", "V", "V", "V", "V", "V", "Si", "Si", "Si", "Si", "Si", "Si", "V", "V", "V", "V", "V", "V", "V", "V", "V", "V", "V", "V", "V", "V", "V", "V", "V", "V", "Si", "Si", "Si", "Si", "Si", "Si", "V", "V", "V", "V", "V", "V", "V", "V", "V", "V", "V", "V", "V", "V", "V", "V", "V", "V", "Si", "Si", "Si", "Si", "Si", "Si", "V", "V", "V", "V", "V", "V", "K", "K", "K", "K", "K", "K", "K", "K", "K", "K", "K", "K", "K", "K", "K", "K", "K", "K", "K", "K", "K", "K", "K", "K", "K", "K", "K", "K"], "positions_angstrom": [[2.333, 24.531, 13.492], [2.334, 1.252, 13.502], [2.332, 5.853, 13.474], [2.335, 10.538, 13.478], [2.34, 15.219, 13.481], [2.339, 19.853, 13.471], [2.334, 26.804, 13.482], [2.334, 3.452, 13.502], [2.332, 8.153, 13.474], [2.339, 12.806, 13.471], [2.34, 17.451, 13.485], [2.336, 22.155, 13.486], [4.668, 0.009, 13.628], [4.667, 4.693, 13.522], [4.668, 9.35, 13.564], [4.675, 14.005, 13.563], [4.674, 18.654, 13.558], [4.669, 23.318, 13.519], [4.668, 25.675, 12.583], [4.668, 2.344, 12.578], [4.667, 7.017, 12.566], [4.672, 11.674, 12.562], [4.674, 16.331, 12.559], [4.671, 20.991, 12.569], [1.165, 0.005, 11.272], [1.168, 4.67, 11.239], [1.169, 9.338, 11.251], [1.18, 14.005, 11.25], [1.171, 18.669, 11.248], [1.168, 23.34, 11.24], [3.503, 0.005, 11.272], [3.5, 4.671, 11.239], [3.502, 9.337, 11.25], [3.506, 14.005, 11.25], [3.502, 18.67, 11.249], [3.502, 23.34, 11.24], [2.334, 25.674, 11.231], [2.334, 2.342, 11.222], [2.334, 7.003, 11.227], [2.338, 11.67, 11.222], [2.339, 16.338, 11.219], [2.336, 21.007, 11.229], [0.0, 25.679, 10.092], [-0.0, 2.332, 10.092], [-0.0, 7.001, 10.087], [0.003, 11.672, 10.086], [0.004, 16.339, 10.087], [0.001, 21.01, 10.088], [2.334, 24.509, 8.934], [2.334, 1.167, 8.934], [2.334, 5.836, 8.934], [2.334, 10.504, 8.934], [2.334, 15.172, 8.934], [2.334, 19.841, 8.934], [2.334, 26.843, 8.934], [2.334, 3.501, 8.934], [2.334, 8.17, 8.934], [2.334, 12.838, 8.934], [2.334, 17.507, 8.934], [2.334, 22.175, 8.934], [0.0, 0.0, 8.934], [0.0, 4.668, 8.934], [0.0, 9.337, 8.934], [0.0, 14.005, 8.934], [0.0, 18.674, 8.934], [0.0, 23.342, 8.934], [4.668, 25.676, 7.685], [4.668, 2.334, 7.685], [4.668, 7.002, 7.685], [4.668, 11.671, 7.685], [4.668, 16.339, 7.685], [4.668, 21.007, 7.685], [1.12, 0.0, 6.643], [1.12, 4.669, 6.643], [1.12, 9.337, 6.643], [1.12, 14.006, 6.643], [1.12, 18.674, 6.643], [1.12, 23.342, 6.643], [3.548, 28.01, 6.643], [3.548, 4.668, 6.643], [3.548, 9.336, 6.643], [3.548, 14.005, 6.643], [3.548, 18.673, 6.643], [3.548, 23.342, 6.643], [2.334, 25.676, 6.595], [2.334, 2.334, 6.595], [2.334, 7.002, 6.595], [2.334, 11.671, 6.595], [2.334, 16.339, 6.595], [2.334, 21.008, 6.595], [0.0, 25.676, 5.5], [0.0, 2.334, 5.5], [0.0, 7.002, 5.5], [0.0, 11.671, 5.5], [0.0, 16.339, 5.5], [0.0, 21.008, 5.5], [9.336, 39.721, 16.174], [4.631, 35.198, 16.181], [4.682, 31.086, 16.28], [6.963, 28.0, 16.834], [4.632, 24.926, 16.274], [4.688, 20.813, 16.183], [4.686, 44.32, 16.174], [4.71, 42.039, 20.423], [6.949, 38.058, 20.156], [6.559, 33.89, 20.242], [3.76, 30.058, 20.616], [5.268, 26.103, 20.629], [7.107, 22.252, 20.214], [2.597, 18.04, 20.22], [7.489, 40.142, 24.252], [4.154, 36.14, 24.252], [5.488, 32.139, 24.252], [6.822, 28.137, 24.252], [3.487, 24.136, 24.252], [4.821, 20.134, 24.252], [6.155, 44.143, 24.252], [4.488, 42.143, 28.001], [5.821, 38.141, 28.001], [7.155, 34.14, 28.001], [3.82, 30.138, 28.001], [5.154, 26.137, 28.001], [6.488, 22.135, 28.001], [3.154, 18.134, 28.001]]}, "work_of_adhesion_is_capped": "The calculated work to part is larger than the metal's own work of cohesion, so the work of adhesion is the latter. The work to part is the interface's, and a margin of under about 0.1 J/m² doesn't settle which would break first.", "notes_on_the_results": {"known_limit": "The work to part is the strained film's, while the metal's surface energy is the unstrained one. The contact angle, the cap on the work of adhesion and any interface energy therefore mix the two, and may be biased where the strain changes the film's area by over 5%, as it does in this cell. The size of that bias wasn't calculated. ", "warnings": ["The first layer's atoms have moved sideways against one another by 1.2 Å in rms, so that layer has turned or rearranged under the rest of the film, and the results are for that structure. In PET-MAD this placing takes 0.88 J/m² to part, against a median of 0.88 for all 16."]}, "run_times": ["search of a film's placings with PET-MAD (124 atoms): 106 s on 16 vCPUs (AMD EPYC).", "r²SCAN+rVV10 relaxation of a slab, 5 runs (28 to 124 atoms): 28 to 1,799 s each on 16 vCPUs (AMD EPYC, Intel Xeon)."]}